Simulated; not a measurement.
{"formula": "Pd16S7", "space_group": "I-43m", "property": "electric field gradients and quadrupole couplings", "method": {"name": "r²SCAN", "program": "dft", "known_error": "In our tests on 74 crystals, 83 quadrupole couplings of various elements lay typically 10% from the measured ones, and within 25% four times in five, though small ones can be far off."}, "notes": ["The gradients are for atoms at rest. Vzz is the tensor's principal value of largest size. A coupling is the size of eQVzz/h, for the isotope's tabulated quadrupole moment Q (Stone, IAEA, INDC(NDS)-0833, 2021). A site's number counts its element's sites in the structure's order."], "caution": "Some of these results are doubtful; see the notes after them.", "values": {"sites": {"Pd1": {"Vzz_1e21_V_per_m2": null}, "Pd2": {"Vzz_1e21_V_per_m2": null}, "S1": {"Vzz_1e21_V_per_m2": 0.06, "asymmetry": 0.0, "Vzz_axis": "along ⟨100⟩", "isotope": "33S", "quadrupole_coupling_size_MHz": 0.094, "highest_NQR_line_MHz": 0.047}, "S2": {"Vzz_1e21_V_per_m2": 2.51, "asymmetry": 0.0, "Vzz_axis": "along ⟨111⟩", "isotope": "33S", "quadrupole_coupling_size_MHz": 4.21, "highest_NQR_line_MHz": 2.1}}}, "structure": {"cell": {"a": 8.987}, "sites": [["Pd", "8c", 0.1158, 0.1158, 0.1158], ["Pd", "24g", 0.1692, 0.1692, 0.4174], ["S", "6b", 0, 0.5, 0.5], ["S", "8c", 0.3437, 0.3437, 0.3437]], "relaxed_in": "r²SCAN", "starting_structure": "a measured one from the Crystallography Open Database"}, "ground_state": {"method": "r²SCAN", "program": "dft", "energy_above_hull_meV_per_atom": 0, "magnetic_order": "none"}, "notes_on_the_results": {"notes": ["In 10²¹ V/m², Vzz comes out as +1.25 (asymmetry 0.00) at Pd1 and +3.42 (asymmetry 0.21) at Pd2. That isn't given as a value, since it's what is left of large parts that cancel, on which our codes have disagreed.", "At S1, a coarser mesh of k-points changes the gradient by 29%.", "By Löwdin's projections, S1's p orbital along the axis of Vzz holds 1.47 electrons, and the two across it 1.46 each on average; S2's p orbital along the axis of Vzz holds 1.46 electrons, and the two across it 1.49 each on average. These counts move charge from anions to cations, so they compare only between sites with like neighbours, and to about 0.03 electron. So small an imbalance says little about the gradient."]}, "run_times": {"this_property": ["r²SCAN single point with electric field gradients, 2 runs (23 atoms): 9 s (8×8×8 k-mesh) and 14 s (7×7×7 k-mesh) on 16 vCPUs (AMD EPYC).", "r²SCAN single point (23 atoms, 7×7×7 k-mesh): 13 s on 16 vCPUs (AMD EPYC).", "Together these used 9.6 vCPU-minutes."]}}